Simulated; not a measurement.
{"formula": "V2GaC", "space_group": "P6_3/mmc", "property": "surface energy and work function", "of": {"face": "(1 0 -1 1)", "terminations": ["C, with Ga at 0.21 Å beneath it as cut", "Ga, with V at 0.42 Å beneath it as cut"]}, "method": {"name": "r²SCAN on a slab", "program": "dft", "known_error": "In our r²SCAN tests, work functions were 0.2 eV too low on average and up to 0.7 (37 faces of 16 crystals), and five elements' mean surface energies within 21% of measurement; compounds' are untested."}, "notes": ["The surface stress is rough: in our test on one face of a metal, it went from 0.8 to 1.9 N/m with the mesh and the thickness.", "The cut breaks 28.9 V–V (2.77 to 2.92 Å), 13.2 V–C (2.01 Å), 10.5 Ga–Ga (2.92 Å) and 10.5 V–Ga (2.69 Å) bonds per nm², for the two new faces together.", "The slab's two sides differ, so its energy and stress are their means, and any pair of numbers is in the order of the terminations.", "The slab is bare and stoichiometric. A learned potential (PET-OMat) chose its cut and starting positions, from which r²SCAN relaxed it, with its middle held. A reconstruction may have been missed, and no other thickness was tried."], "structure": {"cell": {"a": 2.917, "c": 12.777}, "sites": [["V", "4f", "1/3", "2/3", 0.586], ["Ga", "2c", "1/3", "2/3", 0.25], ["C", "2a", 0, 0, 0]], "relaxed_in": "r²SCAN", "starting_structure": "a calculated one from the Materials Project", "slab": {"atoms": 40, "thickness_A": 12.4, "surface_cell": {"a": 2.92, "b": 13.11, "gamma": 83.6}}}, "values": {"mean_surface_energy_J_per_m2": 2.51, "work_function_eV": [4.73, 4.26], "mean_tensile_surface_stress_averaged_over_directions_N_per_m": 1.4, "outer_atoms_move_out_from_slab_middle_A": [{"C": -0.16}, {"Ga": -0.04}]}, "ground_state": {"method": "r²SCAN", "program": "dft", "energy_above_hull_meV_per_atom": 0, "magnetic_order": "none"}, "notes_on_the_results": {"notes": ["Another cut of this face gives 2.42 J/m²."]}, "run_times": {"this_property": ["The learned potential PET-OMat, first guess at the structure, which DFT may not use (8 atoms): 13 s on 4 vCPUs (AMD EPYC).", "The learned potential PET-OMat, screening and relaxations of candidate slabs, 3 runs (at most 112 atoms): from 87 s (1 face) to 3.4 min (13 faces) on 16 vCPUs (AMD EPYC), summing to 6.8 min.", "r²SCAN relaxation in a fixed cell (8 atoms, 169 k-points, cell with vacuum, 4 steps): 54 s on 4 vCPUs (Intel Xeon).", "r²SCAN relaxation in a fixed cell, 4 runs (cell with vacuum): from 2.2 min to 9.9 min (both of those: 40 atoms, 39 k-points, 4 steps) on 16 vCPUs, summing to 29 min.", "r²SCAN single point, 4 runs (8 atoms): from 25 s (361 k-points, cell with vacuum) to 4.0 min (2,565 k-points) on 4 vCPUs (Intel Xeon), summing to 7.0 min.", "r²SCAN single point, 6 runs: from 37 s (16 atoms, 1,300 k-points) to 12 min (80 atoms, 50 k-points, cell with vacuum) on 16 vCPUs, summing to 20 min.", "Together these used 15 vCPU-hours.", "These runs were for 5 cuts of its faces together."]}}